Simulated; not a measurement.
{"formula": "Ag3CrCl2F6", "space_group": "C2/m", "property": "magnetocrystalline anisotropy and orbital moments", "method": {"name": "r²SCAN with spin–orbit coupling, by second variation with a local stand-in for r²SCAN's exchange–correlation kernel in the spins' response", "program": "dft", "known_error": "On 20 ferromagnetic metals in our tests, given their measured structures and orders, it had the measured easy direction for 15 and the anisotropy constant within a factor of two for 10, but another order can reverse its sign."}, "notes": ["The finest k-mesh has 1,536 points, with 111 empty bands and a smearing of 0.1 eV.", "An element's sites are numbered as they come in the structure.", "The remaining notes are on the crystal's structure and ground state.", "r²SCAN+U can choose the wrong magnetic order, or give one to a crystal that really has none."], "caution": "The crystal's structure or ground state is in some doubt; see the notes after the results.", "values": {"anisotropy_constant_MJ_per_m3": null}, "structure": {"cell": {"a": 12.359, "b": 6.329, "c": 4.849, "beta": 91.97}, "sites": [["Ag", "2a", 0, 0, 0], ["Ag", "4f", 0.25, 0.25, 0.5], ["Cr", "2d", 0, 0.5, 0.5], ["Cl", "4i", 0.1882, 0, 0.845], ["F", "4i", 0.3771, 0, 0.2766], ["F", "8j", 0.0667, 0.2867, 0.2977]], "relaxed_in": "r²SCAN+U (U = 1 eV on Cr)", "starting_structure": "a calculated one from the Alexandria database"}, "ground_state": {"method": "r²SCAN+U", "program": "dft", "energy_above_hull_meV_per_atom": 18, "magnetic_order": "ferrimagnetic"}, "notes_on_the_results": {"notes": ["None of the figures below is given as a value, since it is an oxide or a halide that comes out as a metal, which is often false and then spoils the anisotropy.", "Spin–orbit coupling is added to the collinear state by second variation. In r²SCAN the spin moments within atomic spheres are Ag1 −0.24, Ag2 −0.23, Cr 1.89, Cl −0.16, F1 −0.04, F2 −0.03 μB. This calculation leaves out the U, so its moments and gap differ from the ground state's. The net spin moment gives μ₀M = 0.06 T.", "The easiest direction comes out as [−0.57 0 1]. Spins along b cost 0.292 meV per magnetic atom more, and along [0.28 0 1], the hardest, 1.952. The barrier between the first two is K = 0.247 MJ/m³, to within about 0.029 from the k-points and their smearing.", "Orbital moments within atomic spheres, in second variation, with the spins along [−0.57 0 1] and then along b, and positive where parallel to the atom's spin: Ag1 0.021 and 0.071; Ag2 0.033 and 0.052; Cr −0.033 and −0.022; Cl −0.003 and −0.011 μB.", "The remaining notes are on the crystal's structure and ground state.", "The crystal comes out as a metal with its U, which suits insulators: a U favours moments, and an order of charges or orbitals that would open a gap can be missed."]}, "run_times": {"this_property": ["r²SCAN single point with force-theorem magnetic anisotropy, 2 runs (12 atoms, 192 k-points, spin-polarised): 70 s and 5.3 min (1,536-point k-mesh for the non-self-consistent bands) on 16 vCPUs (Intel Xeon).", "pymatgen, Ewald sums of magnetic dipoles: 1 s on 4 vCPUs (AMD EPYC).", "Together these used 1.7 vCPU-hours."]}}